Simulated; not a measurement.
{"formula": "BP", "space_group": "F-43m", "property": "a dopant's or impurity's charge states, levels and formation energy", "of": {"defect": "Si on P's site"}, "series": ["Guests on P's site in BP (F-43m)", "Si on P's site in different crystals"], "results": {"r²SCAN": {"method": {"name": "r²SCAN supercell at one k-point, searched from several starting structures in PBEsol, corrected for its size, and set against HSE06's band edges, with the energies of the states that are stable or nearly so from a larger supercell of 128 atoms at four k-points", "program": "VASP 6.6.1 for the supercells and the alignment of the band edges, and our DFT code for the host's permittivities, gap in HSE06 and competing phases, with our own scripts for the search, the relaxations and the size correction", "known_error": "As it's run here, 23 levels of single acceptors were 0.20 eV from measured ones on average, or 48% of their mean depth, and mostly too deep. It gave no value for 1 more, which may be the harder ones. The tests of the method as it's run here weren't blind: the calculation, and our rules for which values count, were refined after results on those cases had been seen, though nothing was fitted to them. With earlier builds and no larger supercell, a blind test missed our pass mark on 15 acceptors, whose depths were 0.20 eV from measured ones on average (75% of the mean depth), and mostly too large. Formation energies were checked only for 8 interstitial 3d metals in Si, and were 0.43 eV (16%) from measured ones on average, and mostly too low.", "formation_energies": "They are VASP's, all lowered by 0.03 eV, which is our DFT code's difference from it on single points at a charge of −1, each with its own elements. That is because VASP's PAW files here are lighter."}, "values": {"host_band_gap_in_HSE06_eV": 1.96, "stable_charges": [0, -1], "transition_levels": [{"charges": "0/-1", "above_valence_band_eV": 0.21, "below_conduction_band_eV": 1.76, "kind": "probably a shallow acceptor"}], "formation_energy_with_fermi_level_at_valence_band_top_eV": {"0": 1.54, "-1": 1.75}, "formation_energy_with_fermi_level_in_mid_gap_eV": 0.77, "growth_for_these_energies": {"favours_the_defect": "most", "chemical_potentials_from_elements_at_0_K_eV": {"Si": 0.0, "P": -0.7}, "in_equilibrium_with": ["elemental Si", "solid B₆P from the Materials Project"]}, "unpaired_electrons": {"0": 1, "-1": 0}}, "bader_charges": {"method": "Bader's partition of r²SCAN's density in our DFT code, on VASP's structures and spins, in units of e. They are usually much smaller than formal charges.", "by_the_cell's_charge": {"0": {"guest": 2.2, "atom_that_it_replaces": -0.68, "nearest_neighbours": [{"element": "B", "count": 4, "mean_charge": 0.09, "in_the_perfect_crystal": 0.68}]}, "−1": {"guest": 2.26, "atom_that_it_replaces": -0.68, "nearest_neighbours": [{"element": "B", "count": 4, "mean_charge": 0.09, "in_the_perfect_crystal": 0.68}]}}}, "second_code": {"method": "Our DFT code repeated the stable states in r²SCAN as single points on VASP's structures and spins, with its own PAW files and its own energies of the elements. It then searched each for a lower electronic state, with the spin free and the atoms held. The structures, the band edges, any change in a larger supercell and any hydrogen-like estimate are taken from the first calculation, so those aren't checked.", "levels_above_valence_band": {"(0/−1)": {"VASP_eV": 0.21, "dft_eV": 0.2, "difference_as_percent_of_the_gap": -0.5}}, "formation_energy_from_the_elements_in_mid_gap": {"VASP_eV": 1.5, "dft_eV": 1.47, "difference_as_percent": -2.2}, "search_by_charge": {"0": "It found no state more than 0.05 eV lower.", "−1": "It found no state more than 0.05 eV lower."}}}, "HSE06": {"method": {"name": "HSE06 supercell at one k-point, with the atoms relaxed from where r²SCAN left them after a search in PBEsol, and corrected for its size, with r²SCAN's changes of energy in a larger supercell of 128 atoms at four k-points", "program": "Our DFT code, after the semilocal runs in VASP 6.6.1, with our own scripts for the search, the relaxations and the size correction", "known_error": "As it's run here, 22 levels of single acceptors were 0.12 eV from measured ones on average, or 29% of their mean depth. It gave no value for 2 more, which may be the harder ones. The tests of the method as it's run here weren't blind: the calculation, and our rules for which values count, were refined after results on those cases had been seen, though nothing was fitted to them."}, "values": {"stable_charges": null, "transition_levels": null}}, "DD-RSH-CAM": {"method": {"name": "DD-RSH-CAM supercell at one k-point, with the atoms relaxed from where r²SCAN left them after a search in PBEsol, and corrected for its size, with r²SCAN's changes of energy in a larger supercell of 128 atoms at four k-points", "program": "Our DFT code, after the semilocal runs in VASP 6.6.1, with our own scripts for the search, the relaxations and the size correction", "known_error": "As it's run here, 20 levels of single acceptors were 0.53 eV from measured ones on average, or 122% of their mean depth, and mostly too deep. We count that as a miss. It gave no value for 4 more, which may be the harder ones. The tests of the method as it's run here weren't blind: the calculation, and our rules for which values count, were refined after results on those cases had been seen, though nothing was fitted to them."}, "values": {"stable_charges": null, "transition_levels": null}}}, "agreement": "This defect has settled charges or levels only in r²SCAN, so no other functional confirms them.", "formation_energy_from_the_elements_in_mid_gap": {"about": "The guest comes from its element at 0 K, and any atom that it replaces returns to its own, so no compound limits their chemical potentials. The Fermi level is in the middle of HSE06's gap, and each method has its own lowest charge there. The elements have r²SCAN's structures and magnetic orders in each method, but for weak moments and moves worth under 0.05 eV, and any change that r²SCAN found in a larger supercell is added in each. Unless it's noted otherwise, the r²SCAN and rev-vdW-DF2 values are VASP's, shifted by our DFT code's difference from it on single points in r²SCAN. The HSE06 value comes from the same code and supercells as its levels, with no dispersion forces. The rev-vdW-DF2 value comes from single points in VASP on r²SCAN's structures and spins, at each charge within 0.5 eV of the lowest in r²SCAN. HSE06's and rev-vdW-DF2's formation energies haven't been checked against measurements.", "r²SCAN": {"program": "VASP, shifted towards our DFT code", "charge": -1, "energy_eV": 1.47}, "HSE06": {"no_value": "It isn't settled in this method."}, "rev-vdW-DF2": {"program": "VASP, shifted towards our DFT code", "charge": -1, "energy_eV": 1.31}, "agreement": {"on_the_sign": "they agree", "spread_eV": 0.16, "spread_as_percent_of_the_mean_size": 12}}, "explaining_quantities": {"about": "These are for the first supercell, and the charges that came out stable, except those whose energy is only an estimate. Each functional relaxes from the last one's structure, and stops once it's predicted to gain under 8 meV more (16 in r²SCAN, after its first step), so distances may be a few hundredths of an Å off its own minimum, or still the last one's. One k-point can split bonds that should be equal, by as much as 6% for a soft centre in a narrow gap, and so a splitting of that size doesn't show a real distortion. A guest's move off its site may be false too. Orbitals are Kohn–Sham ones at the supercell's one k-point, which misses the band edges, and count from that functional's own valence-band top with no correction for the cell's charge, so they aren't transition levels. The nearest atoms needn't all be bonded.", "host_band_edges_on_r²SCAN's_structure_with_the_mean_potentials_aligned": {"r²SCAN": {"valence_band_top_eV": 0.0, "conduction_band_bottom_eV": 1.44}, "HSE06": {"valence_band_top_eV": -0.38, "conduction_band_bottom_eV": 1.58}}, "host_static_permittivity_in_r²SCAN_principal_values": [8.8, 8.8, 8.8], "r²SCAN": {"moments_and_shares": "within VASP's atomic spheres", "nearest_atoms_of_the_replaced_atom_Å": {"B": [1.96, 1.96, 1.97, 1.97]}, "by_charge": {"0": {"no_atom_moved_in_this_functional": true, "nearest_atoms_Å": {"B": [1.99, 1.99, 2.03, 2.03]}, "guest_off_its_site_Å": 0.01, "largest_move_of_a_host_atom_Å": 0.06, "the_cell's_moment_μB": 1, "moment_on_the_guest_μB": 0.04, "highest_filled_orbital": {"eV": -0.07, "percent_on_the_guest": 4}, "lowest_empty_orbital": {"eV": 0.13, "percent_on_the_guest": 6}}, "-1": {"no_atom_moved_in_this_functional": true, "nearest_atoms_Å": {"B": [2.0, 2.0, 2.01, 2.01]}, "guest_off_its_site_Å": 0.01, "largest_move_of_a_host_atom_Å": 0.04, "the_cell's_moment_μB": 0, "highest_filled_orbital": {"eV": -0.06, "percent_on_the_guest": 6}, "lowest_empty_orbital": {"eV": 2.06, "percent_on_the_guest": 1}}}}, "HSE06": {"moments_and_shares": "Hirshfeld's and Voronoi's, in our DFT code", "nearest_atoms_of_the_replaced_atom_Å": {"B": [1.96, 1.96, 1.97, 1.97]}, "by_charge": {"+1": {"is_settled": false, "nearest_atoms_Å": {"B": [1.98, 1.98, 2.07, 2.07]}, "guest_off_its_site_Å": 0.04, "largest_move_of_a_host_atom_Å": 0.09, "the_cell's_moment_μB": 0, "highest_filled_orbital": {"eV": -0.82, "percent_on_the_guest": 12}, "lowest_empty_orbital": {"eV": 0.44, "percent_on_the_guest": 6}}, "0": {"is_settled": false, "nearest_atoms_Å": {"B": [1.99, 1.99, 2.04, 2.04]}, "guest_off_its_site_Å": 0.02, "largest_move_of_a_host_atom_Å": 0.07, "the_cell's_moment_μB": 1, "moment_on_the_guest_μB": 0.09, "highest_filled_orbital": {"eV": -0.13, "percent_on_the_guest": 5}, "lowest_empty_orbital": {"eV": 0.44, "percent_on_the_guest": 8}}, "-1": {"is_settled": false, "no_atom_moved_in_this_functional": true, "nearest_atoms_Å": {"B": [2.0, 2.0, 2.01, 2.01]}, "guest_off_its_site_Å": 0.01, "largest_move_of_a_host_atom_Å": 0.04, "the_cell's_moment_μB": 0, "highest_filled_orbital": {"eV": -0.14, "percent_on_the_guest": 6}, "lowest_empty_orbital": {"eV": 2.6, "percent_on_the_guest": 1}}}}, "DD-RSH-CAM": {"moments_and_shares": "Hirshfeld's and Voronoi's, in our DFT code", "nearest_atoms_of_the_replaced_atom_Å": {"B": [1.96, 1.96, 1.97, 1.97]}, "by_charge": {"+1": {"is_settled": false, "nearest_atoms_Å": {"B": [1.98, 1.98, 2.06, 2.06]}, "guest_off_its_site_Å": 0.04, "largest_move_of_a_host_atom_Å": 0.09, "the_cell's_moment_μB": 0, "highest_filled_orbital": {"eV": -0.8, "percent_on_the_guest": 13}, "lowest_empty_orbital": {"eV": 0.6, "percent_on_the_guest": 6}}, "0": {"is_settled": false, "no_atom_moved_in_this_functional": true, "nearest_atoms_Å": {"B": [1.99, 1.99, 2.03, 2.03]}, "guest_off_its_site_Å": 0.01, "largest_move_of_a_host_atom_Å": 0.06, "the_cell's_moment_μB": 1, "moment_on_the_guest_μB": 0.08, "highest_filled_orbital": {"eV": -0.12, "percent_on_the_guest": 4}, "lowest_empty_orbital": {"eV": 0.56, "percent_on_the_guest": 7}}, "-1": {"is_settled": false, "no_atom_moved_in_this_functional": true, "nearest_atoms_Å": {"B": [2.0, 2.0, 2.01, 2.01]}, "guest_off_its_site_Å": 0.01, "largest_move_of_a_host_atom_Å": 0.04, "the_cell's_moment_μB": 0, "highest_filled_orbital": {"eV": -0.13, "percent_on_the_guest": 6}, "lowest_empty_orbital": {"eV": 2.58, "percent_on_the_guest": 1}}}}}, "structure": {"host": {"relaxed_in": "r²SCAN", "relaxed_by": "our DFT code", "cell": {"a": 4.536}, "sites": [["B", "4a", 0, 0, 0], ["P", "4c", 0.25, 0.25, 0.25]], "starting_structure": "a measured one from the Crystallography Open Database"}, "defect_in_r²SCAN": {"supercell_vectors_Å": [[-6.804, 0.0, 6.804], [0.0, 6.804, 6.804], [-6.804, 6.804, 0.0]], "the_16_nearest_atoms_from_the_guest_by_charge_Å": {"0": [["B", -1.16, 1.16, 1.14], ["B", 1.16, -1.16, 1.14], ["B", -1.16, -1.16, -1.19], ["B", 1.16, 1.16, -1.19], ["P", -0.01, 2.26, 2.26], ["P", 0.01, -2.26, 2.26], ["P", -2.27, 0.01, 2.26], ["P", 2.27, -0.01, 2.26], ["P", -2.26, -2.26, -0.01], ["P", 2.26, 2.26, -0.01], ["P", -2.27, 2.26, 0.0], ["P", 2.27, -2.27, 0.0], ["P", 0.01, 2.27, -2.28], ["P", -0.01, -2.27, -2.28], ["P", -2.27, -0.01, -2.28], ["P", 2.27, 0.01, -2.28]], "-1": [["B", -1.16, -1.16, -1.14], ["B", 1.16, 1.16, -1.14], ["B", -1.15, 1.15, 1.17], ["B", 1.15, -1.15, 1.17], ["P", 0.01, 2.27, -2.26], ["P", -0.01, -2.26, -2.26], ["P", -2.27, -0.01, -2.26], ["P", 2.27, 0.01, -2.26], ["P", -2.26, 2.26, 0.02], ["P", 2.26, -2.26, 0.02], ["P", 0.01, -2.26, 2.27], ["P", -2.27, -2.27, 0.0], ["P", 2.27, 2.27, 0.0], ["P", -0.01, 2.26, 2.27], ["P", 2.26, -0.01, 2.27], ["P", -2.26, 0.01, 2.27]]}}}, "notes": {"on all the methods": ["Charges from +1 to −1 were calculated, in a supercell of 54 atoms whose images lie 9.6 Å apart. There, at one mean-value k-point, away from Γ, VASP relaxed 20 defect structures with PBEsol, and then, with r²SCAN, the best at each charge that the defect held. A relaxation stops, often at its first step in the second functional, once it is predicted to gain under 4 meV more in the first or 8 meV in the second (16 after its first step), and that gain is counted. One that runs out of steps may have up to 50 meV left. The size correction (after Kumagai and Oba) uses a static permittivity of 8.8. Of the structures in PBEsol, 12 began from random distortions, at charges of +1, 0 and −1. Where PBEsol left other forms near the best there, the lowest few were relaxed in r²SCAN too. That stage found no clearly lower state that is counted.", "Every value leaves out spin–orbit coupling, which in r²SCAN hardly changes the host's gap.", "The host was relaxed with its symmetry kept. On a coarser k-mesh that both codes took, VASP's gap with the supercell's PAW files differs from our DFT code's in HSE06 by −0.009 eV (−0.5%), and in DD-RSH-CAM by +0.012 eV (+0.6%).", "DD-RSH-CAM's share of exact exchange comes from the electronic permittivity in r²SCAN, and wasn't made self-consistent. Fitted to the screening in the random-phase approximation on r²SCAN's bands, its inverse range is 1.42 Å⁻¹.", "The search can still miss a lower structure. In 91 settled defects of a random sample, twelve further random starting structures at each charge that they held lowered the least energy at some Fermi level by over 0.1 eV in 11, in r²SCAN's first supercell. The median of those falls was 0.4 eV (17% of the gap), and the largest 1.9 eV. Counting unstable charges too, 27 of 424 states fell by over 0.1 eV. This record's values include no such further random structures.", "To scale any error here, 0.1 eV is 5.1% of this crystal's gap in HSE06. The tests and other runs of ours that the methods' notes cite mostly used earlier builds of the programs."], "on r²SCAN": ["Aligned by the mean electrostatic potential, HSE06's valence-band top lies 0.38 eV below r²SCAN's, and its conduction-band bottom 0.14 eV above r²SCAN's, whose gap is 1.44 eV with the supercell's settings. Unless it is said below, a deep level stays put while those edges move, so its depth changes by that edge's shift.", "With r²SCAN, VASP also relaxed the states that are stable or nearly so in a larger supercell, of 128 atoms whose images lie 12.8 Å apart, and corrected them likewise. That changed their energies by −0.06 eV at +1, 0.00 eV at 0 and −0.01 eV at −1. In that cell they and the perfect crystal were last relaxed with four k-points in place of one, which by itself changed their energies by up to 0.01 eV, except that a state with a trapped or a widely spread carrier kept one, and takes that change from a state without it. The results include those changes, while the structures and the relaxation that follows a capture are the first cell's. Any other charge takes the change of the nearest one that was repeated. Counting from the valence-band top, the first cell alone gave (0/−1) at 0.22 eV.", "At a charge of 0 the hole has a wide orbital made of the band's own states, so that hole's energy is counted from the valence-band top, and moves with it from r²SCAN to HSE06.", "At a charge of −1, it has 4 B at 2.00 Å, where P had 4 B at 1.96 Å. At a charge of 0, with one unpaired electron, it has 4 B at 1.99 to 2.03 Å, where P had 4 B at 1.96 Å.", "The following capture's numbers are only for information, and aren't settled, since a carrier has a wide orbital, which so small a cell confines. At a charge of 0 the defect can capture an electron from the conduction-band bottom, which frees 1.76 eV. The atoms then move, by 0.3 amu^½ Å in mass-weighted distance, and give 0.08 eV to phonons, so the emission peaks at 1.68 eV. They relax too little within the cell for the phonons' energy to be told from noise, but by a classical estimate the band is 0.15 eV wide at half its height at 300 K. As it came, that energy is 96 meV, for a Huang–Rhys factor of 0.8, which is only for information. The two states' parabolas cross 9.3 eV up, which is the classical barrier to capture without light. Any error in HSE06's gap passes into these energies.", "With the Fermi level at the valence-band top, the formation energy is 1.61 eV at a charge of +1. By these runs that charge is never stable, and in a larger cell the defect may not keep it.", "With the Fermi level less than 0.22 eV below the conduction-band bottom its energy is below zero, so it would form until it had pushed the Fermi level back.", "The level (0/−1) is probably shallow, since nearly all of its depth is the correction for the cell's size.", "The chemical potentials rest on energies at 0 K in r²SCAN, by our DFT code, of the elements, the host and any competing phases, each relaxed within its symmetry and searched for lower magnetic states in small cells. Those phases were picked from lists of known and predicted crystals by earlier calculations and learned potentials' estimates, so one may have been missed. Unmeasured cells that seem to be only the host with a little of the guest weren't counted.", "Only the nearest neighbours are listed, so longer bonds may be left out."], "on HSE06": ["Our DFT code then relaxed the perfect cell and three of the defect's structures in HSE06, on the same lattice. The perfect cell's atoms hardly moved. The valence-band top is the perfect cell's highest level, moved by HSE06's step from its k-point to the true top, and the gap of 2.0 eV is HSE06's by our DFT code.", "At each structure's end our DFT code searched for a lower electronic state, with the net spin free. The atoms were held in that search, so it can miss a state that is lower only once they have moved. For the states that count it found none more than 0.03 eV lower.", "With r²SCAN, VASP also relaxed the states that are stable or nearly so in a larger supercell, of 128 atoms whose images lie 12.8 Å apart, and corrected them likewise. That changed their energies by −0.06 eV at +1, 0.00 eV at 0 and −0.01 eV at −1. In that cell they and the perfect crystal were last relaxed with four k-points in place of one, which by itself changed their energies by up to 0.01 eV, except that a state with a trapped or a widely spread carrier kept one, and takes that change from a state without it. HSE06 wasn't run in that cell, and its energies at those charges are given the same changes. Any other charge takes the change of the nearest one that was repeated.", "Its levels in HSE06 aren't settled, since at a charge of +1 and 0 a carrier has a wide orbital, which in so small a cell gains up to 0.2 eV too much by exchange with itself.", "Counting from the valence-band top, the study from r²SCAN's energies, in the same gap, has (0/−1) at 0.21 eV.", "These further numbers aren't settled. By HSE06's own states, at +1, 0 and −1, (+1/0) lies 0.04 eV above the valence-band top, and (0/−1) lies 0.30 eV above the valence-band top. The energy of so spread a hole depends on the cell. At its one k-point, the perfect crystal's highest filled level lies 0.38 eV below the valence-band top, and the hole gains up to 0.21 eV by exchange with itself."], "on DD-RSH-CAM": ["Our DFT code then relaxed the perfect cell and three of the defect's structures in DD-RSH-CAM, on the same lattice. The perfect cell's atoms hardly moved. The valence-band top is the perfect cell's highest level, moved by DD-RSH-CAM's step from its k-point to the true top, and the gap of 2.0 eV is DD-RSH-CAM's by our DFT code. DD-RSH-CAM's share of exact exchange falls from 100% at short range to 11% at long range, which is the inverse of the crystal's electronic permittivity, and is half way between at 0.3 Å.", "At each structure's end our DFT code searched for a lower electronic state, with the net spin free. The atoms were held in that search, so it can miss a state that is lower only once they have moved. For the states that count it found none more than 0.03 eV lower.", "With r²SCAN, VASP also relaxed the states that are stable or nearly so in a larger supercell, of 128 atoms whose images lie 12.8 Å apart, and corrected them likewise. That changed their energies by −0.06 eV at +1, 0.00 eV at 0 and −0.01 eV at −1. In that cell they and the perfect crystal were last relaxed with four k-points in place of one, which by itself changed their energies by up to 0.01 eV, except that a state with a trapped or a widely spread carrier kept one, and takes that change from a state without it. DD-RSH-CAM wasn't run in that cell, and its energies at those charges are given the same changes. Any other charge takes the change of the nearest one that was repeated.", "Its levels in DD-RSH-CAM aren't settled, since at a charge of +1 and 0 a carrier has a wide orbital, which in so small a cell gains up to 0.2 eV too much by exchange with itself.", "Counting from the valence-band top, the study from r²SCAN's energies, in HSE06's gap of 2.0 eV, has (0/−1) at 0.21 eV. That puts (0/−1) 1.76 eV below HSE06's conduction-band bottom.", "These further numbers aren't settled. By DD-RSH-CAM's own states, at +1, 0 and −1, (+1/0) lies 0.13 eV above the valence-band top, and (0/−1) lies 0.38 eV above the valence-band top. The energy of so spread a hole depends on the cell. At its one k-point, the perfect crystal's highest filled level lies 0.37 eV below the valence-band top, and the hole gains up to 0.25 eV by exchange with itself."]}, "run_times": ["HSE06 single point, with a search for lower states, in our DFT code (54 atoms): 39 s on 8 vCPUs (AMD EPYC).", "HSE06 relaxation, with a search for lower states, in our DFT code, 4 runs (54 atoms): 28 to 100 s each on 8 vCPUs (AMD EPYC, Intel Xeon).", "HSE06 band edges of the host in our DFT code (2 atoms): 4 s on 16 vCPUs (AMD EPYC).", "DD-RSH-CAM single point, with a search for lower states, in our DFT code (54 atoms): 41 s on 8 vCPUs (AMD EPYC).", "DD-RSH-CAM relaxation, with a search for lower states, in our DFT code, 4 runs (54 atoms): 19 to 186 s each on 8 vCPUs (AMD EPYC, Intel Xeon).", "DD-RSH-CAM band edges of the host in our DFT code (2 atoms): 5 s on 16 vCPUs (AMD EPYC).", "r²SCAN single point, with a search for lower states, in our DFT code, 3 runs (54 atoms): 16 to 26 s each on 8 vCPUs (AMD EPYC, Intel Xeon).", "r²SCAN single point of a reference in our DFT code, 2 runs (2 to 4 atoms): 2 to 3 s each on 8 vCPUs (AMD EPYC)."]}